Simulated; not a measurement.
{"formula": "RbTaTe3", "space_group": "P6_3/mmc", "property": "optical response and colour of a metal", "method": {"name": "r²SCAN+rVV10", "program": "dft", "known_error": "In our tests on 21 metals, its reflectance near 633 nm missed the measured one by 4 percentage points in the median, but by 19 to 28 in copper, TiN and AuAl₂, and in an earlier test by 38 in VN."}, "notes": ["The spectrum is that of independent particles, without local fields or spin–orbit coupling. The free electrons' damping isn't calculated, but taken as 0.1 eV. The transitions between bands are smeared by 0.1 eV, and their lifetimes, which would smooth peaks and dips, are left out.", "A reflectance is a flat surface's at normal incidence, and the colour is that of its mirror reflection in daylight. They and ε are means over polarisations. The film is free-standing and has that mean ε, and the sunlight is AM1.5G. The sphere is far smaller than the wavelength, and a value for a range is a mean over photon energy. The dip is the lowest clear local minimum from 390 to 750 nm, and its place is only rough.", "The lowest plasmon is taken as the first energy at which ε₁ rises through zero with an ε₂ under 2, or under 5 if that zero is sharp. The strongest peak of energy loss can lie far higher. Over 8 eV ε₁ often grazes zero, so the plasmon can be many eV wide, and another zero could have counted. Its energy hasn't been tested against measurement."], "values": {"unscreened_plasma_energy_of_free_electrons_eV": 1.37, "least_unscreened_plasma_energy_over_polarisations_eV": 1.28, "polarisation_of_plasmon_and_onset": "none, as they are those of the mean ε", "lowest_plasmon_eV": 14.46, "interband_onset_eV": null, "reflectance_percent": {"450 nm": 23, "550 nm": 28, "633 nm": 40, "650 nm": 41}, "permittivity_at_633_nm": {"ε1": -1.1, "ε2": 7.6}, "dip_in_reflectance": {"wavelength_nm": 480, "reflectance_percent": 19}, "interband_ε2": {"0.5 eV": 10, "0.75 eV": 6.1, "1 eV": 14, "1.25 eV": 20, "1.5 eV": 16, "2 eV": 7.0, "3 eV": 4.9, "5 eV": 4.4}, "plasmonic_quality_−ε1/ε2_at_633_nm": 0.14, "colour_CIELAB": {"L*": 61, "a*": 13, "b*": 12, "C*": 18}, "sunlight_absorbed_by_an_opaque_piece_percent": 63, "daylight_through_a_10_nm_film_percent": 61, "width_of_hyperbolic_range_eV": 0.0, "absorption_of_a_small_sphere_in_water_um2_per_um3": {"400 to 700 nm": 20, "700 to 1350 nm": 7.6}, "mean_interband_ε2_from_800_to_2500_nm": 14}, "structure": {"cell": {"a": 7.917, "c": 6.288}, "sites": [["Rb", "2c", "1/3", "2/3", 0.25], ["Ta", "2a", 0, 0, 0], ["Te", "6h", 0.832, 0.664, 0.25]], "relaxed_in": "r²SCAN+rVV10", "starting_structure": "a calculated one, made by putting other elements into a structure from the Materials Project or the Crystallography Open Database and relaxing it with the learned potential PET-OMat"}, "ground_state": {"method": "r²SCAN+rVV10", "program": "dft", "energy_above_hull_meV_per_atom": 17, "magnetic_order": "none"}, "notes_on_the_results": {"notes": ["The free electrons' plasma energy is 1.37 eV (1.4 across c and 1.3 along c). The mean ε₁ first rises through zero at 0.34 eV, but with an ε₂ of 16 that is too damped to count as a plasmon. The lowest zero that is sharp, or has little loss, is the plasmon at 14.46 eV.", "Up to 8 eV, the mean ε₂ of the transitions between bands has local peaks of 21 at 1.3 eV, 5.6 at 3.5 eV and 7.0 at 6.8 eV. It is already over 1 at 0.3 eV, the lowest energy that is looked at, so no onset is given. A clear window, in which it stays under 1 just above the plasmon, is looked for only where the plasmon lies under 5 eV.", "At 633 nm, by axis, ε is 1.6 + 6.3i across c and −6.4 + 10i along c. Depending on the polarisation, it reflects 30% across c and 59% along c, a contrast of 29 points.", "Between 0.5 and 5 eV, a small sphere of it in water absorbs with its most prominent peak at 2.21 eV, where its cross-section for each volume is 29 μm² per μm³ and ε is −2.2 + 5.4i for the polarisation that absorbs most. The sphere's plasmon needs ε₁ near −3.5 and a small ε₂.", "From 1.65 eV to 2.37 eV, ε₁ is negative for one polarisation and positive for another, and that is the widest of several such stretches. But to count as hyperbolic it has to be larger in size than ε₂ in both, and no such range is 0.05 eV wide. Within that stretch it comes nearest at 2.22 eV, where ε is 1.8 + 4.5i across c and −2.1 + 5.3i along c.", "The remaining notes are on the crystal's structure and ground state.", "The crystal's relaxation began in space group P6_3mc with 10 atoms in the primitive cell, and ended within 0.03 Å of the higher symmetry of space group P6_3/mmc.", "The crystal lies 17 meV per atom above another structure of this formula, one from our own calculations in space group C222_1."]}, "run_times": {"this_property": ["r²SCAN+rVV10 single point with independent-particle optics (10 atoms, 252 k-points, 172 bands, k·p interpolation between the k-points): 3.7 min on 4 vCPUs (Intel Xeon)."]}}